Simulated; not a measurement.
{"property": "capture of carriers at a defect's level", "host": "β-Si₃N₄", "formula": "Si3N4", "space_group": "P6_3/m", "defect": "B on a site of Si next to O on a site of N", "symbol": "B_Si–O_N", "level": "(-1/-2)", "lies_on": "site 2 of N's 2 kinds (3 Si at a mean 1.74 Å in the crystal)", "method": "Every value is calculated by DFT, and not measured, in our plane-wave PAW DFT code. Each is under its method's name: the screened hybrid HSE06; DD-r²SCAN, which is r²SCAN with a share of 1/ε∞ = 0.248 of unscreened exact exchange; the middle-range hybrid HISS; or plain r²SCAN, whose gap is too narrow. The cell has 168 sites, on r²SCAN's lattice, with one mean-value k-point and smooth cutoffs centred on 510 eV (HSE06 and HISS) and 540 eV (DD-r²SCAN and r²SCAN). Each charge's start came from a search of many sites, shapes and spins in r²SCAN and HSE06, on an earlier build. HSE06 relaxed those starts. To find two states that a downhill path joins, one charge's structure is then given the other charge and relaxed. Each method relaxed both states at those spins, and followed each along the line through the minima, with closed shells kept unpolarised. Lower electronic states were searched for at both minima's structures, and not at the other points. The points take a looser SCF tolerance than the default, which moved a test's energy by under 0.2 meV. Where the carrier leaves its orbital on the defect, the difference of the two curves is extended as a straight line. Levels have Kumagai and Oba's correction (Phys. Rev. B 89, 195205), and count from that method's own band edges. The ions beyond the cell are added, as a second vibration that a point charge displaces, to the relaxation energies, Huang–Rhys factors, light, barriers and cross-sections. Cross-sections follow Alkauskas, Yan and Van de Walle (Phys. Rev. B 90, 075202), on each method's anharmonic curves. All take HSE06's electron–phonon coupling with the bands within 26 meV of the edge, uncorrected for the cell's charge, and a point charge's Sommerfeld factor at HSE06's harmonic mean mass. That analysis is by our own code. There is no spin–orbit coupling, dispersion term, vibrational entropy or narrowing of the gap by vibrations.", "lab_check": {"result": "This kind missed most of the marks that were set before it was compared with measurements. Only its levels passed. The figures are HSE06's, mostly for Si, Ge and GaN, and no gate oxide or silicon nitride was checked.", "levels": "Passed in HSE06 and DD-r²SCAN, and missed in the other two. 55 of 57 were found, and missed by 0.13 eV on average (10% of the gap), and by up to 0.67. DD-r²SCAN's missed by 0.13, HISS's by 0.18 and r²SCAN's by 0.28. Differences within a host missed by 0.14 eV, which is 90% of their mean size, though those over 0.2 eV had the right sign in 93% of pairs. The only three in oxides (Ga₂O₃ and ZnO) were all about 0.4 eV too shallow (34 to 71% of their depth). HSE06's gaps of GaN and AlN are 8% too narrow, and the other hybrids' 5 to 16% too wide. Oxides' gaps may be further off.", "relaxation_energies": "Missed. 20 were too large by 0.17 eV on average (53% of the measured mean), as an offset and not a factor, and the other hybrids' were larger still. In GaN about 0.07 eV of that comes from how the measured ones are defined. Changes within a host were good to 28%, and those over 0.1 eV had the right sign in 96% of pairs. Ten phonon energies were 37% too low, largely as they leave out the ions beyond the cell.", "light": "Missed. All 16 energies were too low, by 0.45 eV on average (17%; DD-r²SCAN's missed by 12% and HISS's by 11%) and by up to 1.3 in ZnO, though changes over 0.2 eV within a host all had the right sign. Ten widths in GaN were within 11% on average, but their order was unreliable.", "cross_sections": "Missed badly. 30 of 44 got a value. The 16 that release under three times their relaxation energy were off by a median factor of 10, and by up to 10⁵. The other 14 were off by a median factor of about 6,000, and by up to 10¹⁰ or more, nearly all too low, as were all 7 at attractive centres.", "barriers": "Missed. The cross-sections' own had a value for only 11, which missed by 0.02 eV on average, or as much as their size. Of the 16 classical barriers on the curves, 8 were under 0.1 eV, and the rest were 0.12 to 2.3 eV. So a high barrier or a small cross-section here doesn't show that the real capture is slow."}, "known_error": "A random sample, of 69 levels of 25 defects, was repeated in HSE06 in a cell about twice as large, at one k-point. In gaps over 2 eV the levels moved by 0.3% of the gap on average, the relaxation energies by 1.5% of their mean and the barriers by 5% of theirs. In narrower gaps those were 1.3%, 7% and 27%, the last mostly in a few cases. Cross-sections typically moved under twofold, but at worst by over 10⁵ (in Ge). By the later, fuller set of those repeats, about one in nine distances between the minima, and one in seven Huang–Rhys factors, moved by 10% or more. Searching 26 crossings in all coordinates changed their barriers by about 20% of their mean, and lowered 5 by over 0.1 eV. In a small cell, VASP's HSE06 repeated 172 sums of the two relaxation energies to 0.3% of their mean in the wider gaps, and to 0.5% in the narrower. In one more it ended in another electronic state, and was 55% higher. A barrier that rests on an extended curve is rough. Searching 61 defects again, with three times the random moves, found a lower state at 7 of their 183 stable charges (4%).", "definitions": "Q is the mass-weighted distance along the straight line from the higher charge's minimum (x = 0) to the lower's (x = 1). A charge's relaxation energy is its energy at the other's structure above its own minimum. Its phonon energy is from the cell's curvature along Q about that minimum, and its Huang–Rhys factor counts the phonons in its relaxation. A barrier on the curves is the least classical energy at which the two states meet, with the carrier at its band's edge. Tunnelling or a crossing off the line can make a real activation energy far lower, and a repulsive centre's field adds to it. Marcus's is (released − λ)²/4λ, for the mean relaxation energy λ, where the two are within twofold. A capture is inverted if it releases more than the final charge's relaxation energy. Light's energies are vertical ones, between the level and that band's edge. They're given where they lie in the gap and both charges keep the carrier on the defect, and don't show that it glows. A width is at half height, for a Gaussian. It takes one vibration along the line for all those in the cell, and so is narrower than they would give wherever soft and stiff ones both take part. A cross-section is for direct capture by many phonons alone, into one final structure, and is the coefficient over √(3kT/m), with the density-of-states mass. It leaves out capture through excited or hydrogen-like states, other vibrations, Auger capture and light, so a real one can be far larger. The carrier is taken to be in its band, though many oxides trap holes by themselves. A host's atom between the sites, with an empty site beside it, has sometimes just swung aside by about 1 Å, with its bonds whole. A small v is a vacancy.", "notes_with_values_in_HSE06_unless_they_name_another_method": ["Some of these results are doubtful; see the notes after them."], "band_gap_eV": {"HSE06": 5.77, "DD-r²SCAN": 6.95, "HISS": 6.62, "r²SCAN": 4.99}, "level_above_valence_band_eV": {"HSE06": 5.24, "DD-r²SCAN": 5.96, "HISS": 5.92, "r²SCAN": 4.67}, "distance_between_the_minima_u½Å": {"HSE06": 2.19, "DD-r²SCAN": 2.08, "HISS": 1.92, "r²SCAN": 2.22}, "longest_move_of_an_atom_Å": {"HSE06": 0.2, "DD-r²SCAN": 0.19, "HISS": 0.21, "r²SCAN": 0.21}, "part_of_each_relaxation_energy_from_ions_beyond_the_cell_eV": 0.21, "states": [{"charge": -1, "net_spin_μB": 1, "structure_in_HSE06": "One O lies on a 3-fold site of N, with 2 Si at 1.63 to 1.64 Å. One B lies 0.69 Å from a 4-fold site of Si, with 3 N at 1.52 to 1.55 Å and 1 Si at 2.27 Å. Those two atoms are 2.71 Å apart.", "relaxation_energy_eV": {"HSE06": 1.85, "DD-r²SCAN": 1.92, "HISS": 1.88, "r²SCAN": 1.85}, "phonon_energy_meV": {"HSE06": 50, "DD-r²SCAN": 54, "HISS": 57, "r²SCAN": 49}, "Huang_Rhys_factor": {"HSE06": 34.0, "DD-r²SCAN": 33.0, "HISS": 31.0, "r²SCAN": 35.0}}, {"charge": -2, "net_spin_μB": 0, "structure_in_HSE06": "One O lies 0.31 Å from a 3-fold site of N, with 2 Si at 1.62 to 1.64 Å. One B lies 0.84 Å from a 4-fold site of Si, with 3 N at 1.56 to 1.60 Å and 2 Si at 2.04 to 2.27 Å. Those two atoms are 2.88 Å apart.", "relaxation_energy_eV": {"HSE06": 1.3, "DD-r²SCAN": 1.41, "HISS": 1.43, "r²SCAN": 1.23}, "phonon_energy_meV": {"HSE06": 57, "DD-r²SCAN": 60, "HISS": 65, "r²SCAN": 56}, "Huang_Rhys_factor": {"HSE06": 21.0, "DD-r²SCAN": 22.0, "HISS": 20.0, "r²SCAN": 20.0}}], "electron_capture": {"reaction": "B_Si–O_N(-1) + e⁻ → B_Si–O_N(-2)", "centre": "repulsive", "energy_released_eV": {"HSE06": 0.53, "DD-r²SCAN": 0.99, "HISS": 0.7, "r²SCAN": 0.32}, "barrier_on_the_curves_eV": {"DD-r²SCAN": 0.05}, "Marcus's_barrier_eV": {"HSE06": 0.17, "DD-r²SCAN": 0.07, "HISS": 0.14, "r²SCAN": 0.24}, "absorbed_light_that_frees_the_carrier_eV": {"HSE06": 2.38, "DD-r²SCAN": 2.91, "HISS": 2.58, "r²SCAN": 2.17}, "direct_multiphonon_cross_section_at_300_K_cm²": {"HSE06": 1.8e-19, "DD-r²SCAN": 1.3e-17, "HISS": 6.4e-19, "r²SCAN": 7.9e-21}, "its_range_among_the_hybrids_in_decades": 1.9, "in_HSE06": {"coupling_eV_per_u½Å": 0.063, "coupling_taken_at": "B_Si–O_N(-2)", "Sommerfeld_factor_at_300_K": 0.0019, "coefficient_at_300_K_cm³_per_s": 2.4e-12, "cross_section_cm²": {"150 K": 5e-21, "450 K": 1.3e-18}, "its_activation_energy_near_300_K_eV": 0.14}}, "hole_capture": {"reaction": "B_Si–O_N(-2) + h⁺ → B_Si–O_N(-1)", "centre": "attractive", "energy_released_eV": {"HSE06": 5.24, "DD-r²SCAN": 5.96, "HISS": 5.92, "r²SCAN": 4.67}, "barrier_rests_on_an_extended_curve_in": "HSE06, DD-r²SCAN, HISS and r²SCAN", "barrier_on_the_curves_eV": {"DD-r²SCAN": "over 2.5", "HISS": "over 2.5"}, "Marcus's_barrier_eV": {"HSE06": 2.13, "DD-r²SCAN": "over 2.5", "HISS": "over 2.5", "r²SCAN": 1.6}, "emitted_light_eV": {"HSE06": 3.39, "DD-r²SCAN": 4.04, "HISS": 4.04, "r²SCAN": 2.82}, "its_width_at_0_K_eV": {"HSE06": 0.82, "DD-r²SCAN": 0.86, "HISS": 0.88, "r²SCAN": 0.82}, "doubts_on_the_cross_section": "An attractive centre often captures much faster through its hydrogen-like states.", "direct_multiphonon_cross_section_at_300_K_cm²": {"HSE06": "under 1e-24", "DD-r²SCAN": "under 1e-24", "HISS": "under 1e-24", "r²SCAN": 3.2e-22}, "in_HSE06": {"coupling_eV_per_u½Å": 0.049, "coupling_taken_at": "B_Si–O_N(-1)", "Sommerfeld_factor_at_300_K": 41.0}}, "agreement_between_methods": {"the_level_lies": {"in the gap's upper half": "HSE06, DD-r²SCAN, HISS and r²SCAN"}, "the_lower_barrier_on_the_curves_is": {"the electron's": "HSE06, DD-r²SCAN, HISS and r²SCAN"}, "the_electron's_capture_is": {"not inverted": "HSE06, DD-r²SCAN, HISS and r²SCAN"}, "the_hole's_capture_is": {"inverted": "HSE06, DD-r²SCAN, HISS and r²SCAN"}, "range_of_λ_among_the_hybrids_as_percent_of_its_mean": 6}, "atoms_in_HSE06": {"orbital_that_takes_the_carrier": "By Löwdin's projections at x = 0.5 and one k-point, which can make like atoms differ, it has 43% on B1 (mostly p), 12% on Si3 (mostly p), 5% on N2 (mostly p) and 5% on N4 (mostly p), and 3% on the half of the atoms that is furthest from the defect.", "bonds_and_near_distances_that_change_most_Å_from_-1_to_-2": ["Si4–B1 2.611 → 2.268", "Si3–B1 2.272 → 2.039", "Si3–N6 1.803 → 1.941", "N5–Si4 1.754 → 1.847", "N1–B1 1.524 → 1.590", "N2–B1 1.539 → 1.602"], "columns": "atom | place at x = 0, in Å from the defect's middle | move to x = 1, in Å | moments at x = 0 and 1, in μB | Bader charges likewise", "nearest_atoms": ["O1 | -0.64 0.38 1.14 | 0.00 0.01 0.02 | 0.01 0.00 | -1.69 -1.68", "B1 | 0.64 -0.38 -1.14 | 0.04 -0.12 -0.11 | 0.35 0.00 | 1.81 1.03", "N1 | 1.83 0.43 -0.64 | 0.02 -0.03 -0.02 | 0.05 0.00 | -2.35 -2.33", "N2 | -0.47 0.28 -1.98 | -0.03 0.05 0.02 | 0.07 0.00 | -2.44 -2.33", "N3 | 0.48 -1.83 -0.62 | -0.12 0.00 0.13 | 0.06 0.00 | -2.37 -2.40", "Si1 | 0.28 -0.16 2.37 | 0.00 -0.01 0.00 | 0.00 0.00 | 3.23 3.23", "Si2 | -2.15 0.99 0.95 | 0.00 0.00 -0.01 | 0.00 0.00 | 3.22 3.22", "Si3 | 0.36 -0.22 -3.39 | 0.06 -0.09 0.13 | 0.14 0.00 | 3.13 3.11", "Si4 | 0.52 -2.83 -2.03 | 0.02 0.20 0.01 | 0.03 0.00 | 3.18 3.12", "N4 | 0.47 -1.95 -3.52 | -0.11 -0.05 -0.12 | 0.04 0.00 | -2.41 -2.43", "N5 | -0.89 -3.88 -2.03 | 0.02 0.05 0.00 | 0.00 0.00 | -2.39 -2.37", "N6 | -0.50 0.26 -4.90 | 0.02 0.00 0.02 | 0.01 0.00 | -2.38 -2.36"]}, "curves_in_HSE06": {"columns": "x | Q in u½Å | the cell's energy in eV above its own minimum, of B_Si–O_N(-1) | of B_Si–O_N(-2). Brackets mark a point that the curve leaves out, as one charge's electrons are changing their state there or before it, and a dash one that wasn't obtained.", "points": ["-1.38 | -3.01 | 2.623 | –", "-1.02 | -2.23 | 1.413 | (3.020)", "-0.66 | -1.45 | 0.595 | (2.175)", "-0.31 | -0.67 | 0.129 | 1.553", "0.00 | 0.00 | 0.000 | 1.089", "0.25 | 0.55 | 0.092 | 0.715", "0.50 | 1.09 | 0.382 | 0.367", "0.75 | 1.64 | 0.892 | 0.104", "1.00 | 2.19 | 1.643 | 0.000", "1.30 | 2.84 | 2.873 | 0.185", "1.53 | 3.34 | 4.061 | 0.625", "1.77 | 3.87 | (5.488) | 1.423", "2.01 | 4.40 | (7.025) | 2.624"]}, "host_crystal": {"primitive_cell_Å": ["0.0000 0.0000 -2.9061", "3.8027 -6.5865 0.0000", "-7.6055 0.0000 0.0000"], "supercell_matrix": [[0, 2, 1], [0, 1, -1], [-4, -1, 0]], "nearest_image_Å": 13.2, "means_over_directions_in_r²SCAN": {"optical_permittivity": 4.02, "static_permittivity": 7.75, "mean_longitudinal_optical_phonon_meV": 130}, "masses_of_one_band_and_valley_in_HSE06": {"electron": {"density_of_states": 0.71, "harmonic_mean": 0.47}, "hole": {"density_of_states": 1.0, "harmonic_mean": 0.96}}}, "notes_on_the_results": {"notes_with_values_in_HSE06_unless_they_name_another_method": ["B_Si–O_N(-1) is never the lowest charge (a negative U), by at least 0.53 eV: 0 and -2 are equal at 5.08 eV from the valence band's edge, though their lowest states and its own aren't all on one kind of site.", "This B_Si–O_N(-2) lies 0.69 eV above the lowest that was found at that charge, and so is metastable. The level between the two charges' lowest states is at 4.54 eV from the valence band's edge.", "In the search for starts this pair at -2 lay above its separated parts at every Fermi level, so there it isn't bound, and would last only while they can't move."]}, "run_times": ["HSE06 relaxation and search for lower electronic states in our DFT code, 4 runs (168 atoms): 17 to 33 s each on one H100.", "HSE06 in our DFT code: both charges' relaxations, the points of both curves, and the searches for lower electronic states (168 atoms): 175 s on one H100.", "HSE06 relaxation of the perfect supercell, and band edges in the primitive cell, in our DFT code (168 atoms): 12 s on one H200.", "HSE06 electron–phonon couplings with the band edges in our DFT code (168 atoms): 110 s on one H100.", "DD-r²SCAN in our DFT code: both charges' relaxations, the points of both curves, and the searches for lower electronic states (168 atoms): 181 s on one H100.", "DD-r²SCAN relaxation of the perfect supercell, and band edges in the primitive cell, in our DFT code (168 atoms): 16 s on one H200.", "HISS in our DFT code: both charges' relaxations, the points of both curves, and the searches for lower electronic states (168 atoms): 182 s on one H100.", "HISS relaxation of the perfect supercell, and band edges in the primitive cell, in our DFT code (168 atoms): 27 s on one H200.", "r²SCAN in our DFT code: both charges' relaxations, the points of both curves, and the searches for lower electronic states (168 atoms): 612 s on 32 vCPUs (AMD EPYC 9755).", "r²SCAN relaxation of the perfect supercell, and band edges in the primitive cell, in our DFT code (168 atoms): 9 s on 32 vCPUs (AMD EPYC)."]}